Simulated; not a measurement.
{"property": "capture of carriers at a defect's level", "host": "silicon", "formula": "Si", "space_group": "Fd-3m", "defect": "Cr on a site of Si", "symbol": "Cr_Si", "level": "(0/-1)", "series": ["Capture at the levels of Cr_Si in silicon", "Capture at the (0/-1) level of Cr_Si in silicon, alone and with a neighbouring defect", "Capture at the (0/-1) level of defects on a site of Si in silicon", "Capture at the (0/-1) level of Cr on a group-IV site, in several hosts"], "method": "Every value is calculated by DFT, and not measured, in our plane-wave PAW DFT code. Each is under its method's name: the screened hybrid HSE06; DD-r²SCAN, which is r²SCAN with a share of 1/ε∞ = 0.089 of unscreened exact exchange; the middle-range hybrid HISS; or plain r²SCAN, whose gap is too narrow. The cell has 216 sites, on r²SCAN's lattice, with a shifted 2×2×2 k-mesh and smooth cutoffs centred on 390 eV (HSE06 and HISS) and 480 eV (DD-r²SCAN and r²SCAN). Each charge's start came from a search of many sites, shapes and spins in r²SCAN and HSE06. HSE06 relaxed those starts. To find two states that a downhill path joins, one charge's structure is then given the other charge and relaxed. Each method relaxed both states at those spins, and followed each along the line through the minima, with closed shells kept unpolarised. Lower electronic states were searched for at both minima's structures, and not at the other points. The points take a looser SCF tolerance than the default, which moved a test's energy by under 0.2 meV. Where the carrier leaves its orbital on the defect, the difference of the two curves is extended as a straight line. Levels have Kumagai and Oba's correction (Phys. Rev. B 89, 195205), and count from that method's own band edges. Cross-sections follow Alkauskas, Yan and Van de Walle (Phys. Rev. B 90, 075202), on each method's anharmonic curves. All take HSE06's electron–phonon coupling with the bands within 26 meV of the edge, uncorrected for the cell's charge, and a point charge's Sommerfeld factor at HSE06's harmonic mean mass. That analysis is by our own code. There is no spin–orbit coupling, dispersion term, vibrational entropy or narrowing of the gap by vibrations.", "lab_check": {"result": "This kind missed most of the marks that were set before it was compared with measurements. Only its levels passed. The figures are HSE06's, mostly for Si, Ge and GaN, and no gate oxide or silicon nitride was checked.", "levels": "Passed in HSE06 and DD-r²SCAN, and missed in the other two. 55 of 57 were found, and missed by 0.13 eV on average (10% of the gap), and by up to 0.67. DD-r²SCAN's missed by 0.13, HISS's by 0.18 and r²SCAN's by 0.28. Differences within a host missed by 0.14 eV, which is 90% of their mean size, though those over 0.2 eV had the right sign in 93% of pairs. The only three in oxides (Ga₂O₃ and ZnO) were all about 0.4 eV too shallow (34 to 71% of their depth). HSE06's gaps of GaN and AlN are 8% too narrow, and the other hybrids' 5 to 16% too wide. Oxides' gaps may be further off.", "relaxation_energies": "Missed. 20 were too large by 0.17 eV on average (53% of the measured mean), as an offset and not a factor, and the other hybrids' were larger still. In GaN about 0.07 eV of that comes from how the measured ones are defined. Changes within a host were good to 28%, and those over 0.1 eV had the right sign in 96% of pairs. Ten phonon energies were 37% too low, largely as they leave out the ions beyond the cell.", "light": "Missed. All 16 energies were too low, by 0.45 eV on average (17%; DD-r²SCAN's missed by 12% and HISS's by 11%) and by up to 1.3 in ZnO, though changes over 0.2 eV within a host all had the right sign. Ten widths in GaN were within 11% on average, but their order was unreliable.", "cross_sections": "Missed badly. 30 of 44 got a value. The 16 that release under three times their relaxation energy were off by a median factor of 10, and by up to 10⁵. The other 14 were off by a median factor of about 6,000, and by up to 10¹⁰ or more, nearly all too low, as were all 7 at attractive centres.", "barriers": "Missed. The cross-sections' own had a value for only 11, which missed by 0.02 eV on average, or as much as their size. Of the 16 classical barriers on the curves, 8 were under 0.1 eV, and the rest were 0.12 to 2.3 eV. So a high barrier or a small cross-section here doesn't show that the real capture is slow."}, "known_error": "A random sample, of 69 levels of 25 defects, was repeated in HSE06 in a cell about twice as large, at one k-point. In gaps over 2 eV the levels moved by 0.3% of the gap on average, the relaxation energies by 1.5% of their mean and the barriers by 5% of theirs. In narrower gaps those were 1.3%, 7% and 27%, the last mostly in a few cases. Cross-sections typically moved under twofold, but at worst by over 10⁵ (in Ge). By the later, fuller set of those repeats, about one in nine distances between the minima, and one in seven Huang–Rhys factors, moved by 10% or more. Searching 26 crossings in all coordinates changed their barriers by about 20% of their mean, and lowered 5 by over 0.1 eV. In a small cell, VASP's HSE06 repeated 172 sums of the two relaxation energies to 0.3% of their mean in the wider gaps, and to 0.5% in the narrower. In one more it ended in another electronic state, and was 55% higher. A barrier that rests on an extended curve is rough. Searching 47 defects again, with three times the random moves, found a state that was over 0.1 eV lower at 5 of their 154 stable charges (3%), all in oxides.", "definitions": "Q is the mass-weighted distance along the straight line from the higher charge's minimum (x = 0) to the lower's (x = 1). A charge's relaxation energy is its energy at the other's structure above its own minimum. Its phonon energy is from the cell's curvature along Q about that minimum, and its Huang–Rhys factor counts the phonons in its relaxation. A barrier on the curves is the least classical energy at which the two states meet, with the carrier at its band's edge. Tunnelling or a crossing off the line can make a real activation energy far lower, and a repulsive centre's field adds to it. Marcus's is (released − λ)²/4λ, for the mean relaxation energy λ, where the two are within twofold. A capture is inverted if it releases more than the final charge's relaxation energy. Light's energies are vertical ones, between the level and that band's edge. They're given where they lie in the gap and both charges keep the carrier on the defect, and don't show that it glows. A width is at half height, for a Gaussian. It takes one vibration along the line for all those in the cell, and so is narrower than they would give wherever soft and stiff ones both take part. A cross-section is for direct capture by many phonons alone, into one final structure, and is the coefficient over √(3kT/m), with the density-of-states mass. It leaves out capture through excited or hydrogen-like states, other vibrations, Auger capture and light, so a real one can be far larger. The carrier is taken to be in its band, though many oxides trap holes by themselves. A host's atom between the sites, with an empty site beside it, has sometimes just swung aside by about 1 Å, with its bonds whole. A small v is a vacancy.", "notes_with_values_in_HSE06_unless_they_name_another_method": ["Some of these results are doubtful; see the notes after them."], "band_gap_eV": {"HSE06": 1.14, "DD-r²SCAN": 1.15, "HISS": 1.42, "r²SCAN": 0.77}, "level_above_valence_band_eV": {"HSE06": 0.88, "DD-r²SCAN": 0.92, "HISS": 1.04, "r²SCAN": 0.78}, "distance_between_the_minima_u½Å": {"HSE06": 2.38, "DD-r²SCAN": 2.26, "HISS": 2.14, "r²SCAN": 2.16}, "longest_move_of_an_atom_Å": {"HSE06": 0.19, "DD-r²SCAN": 0.18, "HISS": 0.17, "r²SCAN": 0.17}, "states": [{"charge": 0, "net_spin_μB": 2, "structure_in_HSE06": "One Cr lies on a 4-fold site of Si, with 4 Si at 2.44 Å.", "relaxation_energy_eV": {"HSE06": 0.16, "DD-r²SCAN": 0.15, "HISS": 0.15, "r²SCAN": 0.14}, "phonon_energy_meV": {"HSE06": 16, "DD-r²SCAN": 16, "HISS": 17, "r²SCAN": 16}, "Huang_Rhys_factor": {"HSE06": 10.0, "DD-r²SCAN": 9.4, "HISS": 9.0, "r²SCAN": 8.7}}, {"charge": -1, "net_spin_μB": 3, "structure_in_HSE06": "One Cr lies on a 4-fold site of Si, with 4 Si at 2.41 to 2.44 Å.", "relaxation_energy_eV": {"HSE06": 0.14, "DD-r²SCAN": 0.14, "HISS": 0.14, "r²SCAN": 0.09}, "phonon_energy_meV": {"HSE06": 15, "DD-r²SCAN": 15, "HISS": 16, "r²SCAN": 15}, "Huang_Rhys_factor": {"HSE06": 9.6, "DD-r²SCAN": 8.9, "HISS": 8.8, "r²SCAN": 6.0}}], "electron_capture": {"reaction": "Cr_Si(0) + e⁻ → Cr_Si(-1)", "centre": "neutral", "energy_released_eV": {"HSE06": 0.26, "DD-r²SCAN": 0.23, "HISS": 0.38, "r²SCAN": 0.0}, "barrier_rests_on_an_extended_curve_in": "HSE06, DD-r²SCAN and HISS", "barrier_on_the_curves_eV": {"HSE06": 0.03, "DD-r²SCAN": 0.02, "HISS": 0.11, "r²SCAN": 0.03}, "Marcus's_barrier_eV": {"HSE06": 0.02, "DD-r²SCAN": 0.01, "HISS": 0.09, "r²SCAN": 0.03}, "emitted_light_eV": {"HSE06": 0.12, "DD-r²SCAN": 0.1, "HISS": 0.24}, "its_width_at_0_K_eV": {"HISS": 0.11}, "absorbed_light_that_frees_the_carrier_eV": {"HSE06": 0.42, "DD-r²SCAN": 0.38, "HISS": 0.53, "r²SCAN": 0.14}, "direct_multiphonon_cross_section_at_300_K_cm²": {"HSE06": 1.2e-15, "DD-r²SCAN": 1.4e-15, "HISS": 8.9e-17, "r²SCAN": 1.2e-16}, "its_range_among_the_hybrids_in_decades": 1.2, "in_HSE06": {"coupling_eV_per_u½Å": 0.0058, "coupling_taken_at": "Cr_Si(-1)", "Sommerfeld_factor_at_300_K": 1.0, "coefficient_at_300_K_cm³_per_s": 2.5e-08, "cross_section_cm²": {"150 K": 9.5e-16, "450 K": 1.2e-15}, "its_activation_energy_near_300_K_eV": 0.0}}, "hole_capture": {"reaction": "Cr_Si(-1) + h⁺ → Cr_Si(0)", "centre": "attractive", "energy_released_eV": {"HSE06": 0.88, "DD-r²SCAN": 0.92, "HISS": 1.04, "r²SCAN": 0.78}, "barrier_rests_on_an_extended_curve_in": "HSE06, DD-r²SCAN and r²SCAN", "barrier_on_the_curves_eV": {"HSE06": "1.0 to over 2.5, by where the extension begins", "DD-r²SCAN": "1.1 to over 2.5, by where the extension begins", "HISS": "not found, as the level stops moving", "r²SCAN": "0.8 to 2.3, by where the extension begins"}, "Marcus's_barrier_eV": {"HSE06": 0.89, "DD-r²SCAN": 1.04, "HISS": 1.34, "r²SCAN": 0.96}, "emitted_light_eV": {"HSE06": 0.72, "DD-r²SCAN": 0.76, "HISS": 0.89, "r²SCAN": 0.64}, "its_width_at_0_K_eV": {"HSE06": 0.11, "DD-r²SCAN": 0.11, "HISS": 0.12, "r²SCAN": 0.11}, "absorbed_light_that_frees_the_carrier_eV": {"HSE06": 1.02, "DD-r²SCAN": 1.05, "HISS": 1.19}, "no_cross_section": "The curves give none."}, "agreement_between_methods": {"the_level_lies": {"in the gap's upper half": "HSE06, DD-r²SCAN and HISS", "outside the gap": "r²SCAN"}, "the_electron's_capture_is": {"inverted": "HSE06, DD-r²SCAN and HISS", "not inverted": "r²SCAN"}, "the_hole's_capture_is": {"inverted": "HSE06, DD-r²SCAN, HISS and r²SCAN"}, "range_of_λ_among_the_hybrids_as_percent_of_its_mean": 4}, "atoms_in_HSE06": {"orbital_that_takes_the_carrier": "By Löwdin's projections at x = 0.5 and one k-point, which can make like atoms differ, it has 23% on Cr1 (mostly d), 22% on Si3 (mostly p) and 19% on Si2 (mostly p), and 6% on the half of the atoms that is furthest from the defect.", "bonds_and_near_distances_that_change_most_Å_from_0_to_-1": ["Si6–Si3 2.348 → 2.301", "Si2–Si5 2.348 → 2.301", "Si3–Cr1 2.445 → 2.413", "Si2–Cr1 2.445 → 2.413", "Si7–Si5 2.356 → 2.327", "Si8–Si6 2.356 → 2.327"], "columns": "atom | place at x = 0, in Å from the defect's middle | move to x = 1, in Å | moments at x = 0 and 1, in μB", "nearest_atoms": ["Cr1 | 0.00 0.00 0.00 | 0.19 0.00 0.00 | 3.18 3.32", "Si1 | -1.41 -1.41 -1.41 | 0.06 0.07 0.07 | -0.14 -0.07", "Si2 | 1.41 1.41 -1.41 | -0.06 0.08 -0.08 | -0.14 -0.01", "Si3 | 1.41 -1.41 1.41 | -0.06 -0.08 0.08 | -0.14 -0.01", "Si4 | -1.41 1.41 1.41 | 0.06 -0.07 -0.07 | -0.14 -0.07", "Si5 | -0.01 2.73 -2.74 | 0.00 0.07 -0.07 | -0.02 0.02", "Si6 | -0.01 -2.74 2.74 | 0.00 -0.07 0.07 | -0.02 0.02", "Si7 | 1.36 4.09 -4.09 | 0.00 0.05 -0.05 | -0.02 0.01", "Si8 | 1.36 -4.09 4.09 | 0.00 -0.04 0.05 | -0.02 0.01"]}, "curves_in_HSE06": {"columns": "x | Q in u½Å | the cell's energy in eV above its own minimum, of Cr_Si(0) | of Cr_Si(-1). Brackets mark a point that the curve leaves out, as one charge's electrons are changing their state there or before it, and a dash one that wasn't obtained.", "points": ["-3.76 | -8.96 | 2.560 | –", "-2.75 | -6.54 | 1.391 | –", "-1.84 | -4.38 | 0.614 | –", "-0.93 | -2.22 | 0.151 | (0.244)", "0.00 | 0.00 | 0.000 | 0.142", "0.25 | 0.60 | 0.010 | 0.081", "0.50 | 1.19 | 0.040 | 0.036", "0.75 | 1.79 | 0.089 | 0.009", "1.00 | 2.38 | 0.156 | 0.000", "1.98 | 4.72 | (0.583) | 0.152", "2.92 | 6.96 | (1.211) | 0.625", "3.81 | 9.08 | (2.018) | 1.425", "4.70 | 11.20 | (3.110) | 2.619"]}, "host_crystal": {"primitive_cell_Å": ["0.0000 2.7221 -2.7221", "-2.7221 -2.7221 0.0000", "0.0000 2.7221 2.7221"], "supercell_matrix": [[-3, -6, -3], [-3, 0, 3], [-3, 0, -3]], "nearest_image_Å": 16.3, "means_over_directions_in_HSE06": {"optical_permittivity": 11.22, "static_permittivity": 11.2}, "masses_of_one_band_and_valley_in_HSE06": {"electron": {"density_of_states": 0.32, "harmonic_mean": 0.26}, "hole": {"density_of_states": 0.57, "harmonic_mean": 0.22}}}, "notes_on_the_results": {"notes_with_values_in_HSE06_unless_they_name_another_method": ["Cr_Si(0) has opposed moments, and may be a broken-symmetry stand-in for its true spin state.", "In HSE06, DD-r²SCAN and r²SCAN the range of the hole's barrier includes an extension from a point at which two orbitals seem to mix, which tends to be too high.", "In HISS the level stops moving along the line before it reaches the valence band. An excited state, which an extended curve may follow, or other motions could still take it there, so this doesn't show that holes are captured slowly.", "In r²SCAN the level lies outside the gap, so one of the two charges would give up its carrier to a band.", "In r²SCAN the carrier changes its orbital on the defect between the minima. The curves keep to one orbital, so barriers beyond that change are less sure."]}, "run_times": ["HSE06 relaxation and search for lower electronic states in our DFT code, 3 runs (216 atoms): 42 to 92 s each on one H100.", "HSE06 in our DFT code: both charges' relaxations, the points of both curves, and the searches for lower electronic states (216 atoms): 594 s on one H100.", "HSE06 relaxation of the perfect supercell, and band edges in the primitive cell, in our DFT code (216 atoms): 16 s on one H200.", "HSE06 electron–phonon couplings with the band edges in our DFT code (216 atoms): 459 s on one H100.", "DD-r²SCAN in our DFT code: both charges' relaxations, the points of both curves, and the searches for lower electronic states (216 atoms): 961 s on one H100.", "DD-r²SCAN relaxation of the perfect supercell, and band edges in the primitive cell, in our DFT code (216 atoms): 21 s on one H100.", "HISS in our DFT code: both charges' relaxations, the points of both curves, and the searches for lower electronic states (216 atoms): 698 s on one H100.", "HISS relaxation of the perfect supercell, and band edges in the primitive cell, in our DFT code (216 atoms): 29 s on one H200.", "r²SCAN in our DFT code: both charges' relaxations, the points of both curves, and the searches for lower electronic states (216 atoms): 4,850 s on 32 vCPUs (AMD EPYC 9755).", "r²SCAN relaxation of the perfect supercell, and band edges in the primitive cell, in our DFT code (216 atoms): 62 s on 32 vCPUs (AMD EPYC)."]}